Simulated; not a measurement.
{"material": "CuSn with Co on 1 of 10 Cu sites and Al on 5 of 10 Sn sites", "family": "alloyed compounds of solder joints and wire bonds", "design": {"compound": "CuSn", "pad_additive": "Co", "pad_percent": 10, "solder_additive": "Al", "solder_percent": 50}, "formula": "Cu9CoSn5Al5", "started_from": "a structure of the plain compound from a list of calculated crystals, which a learned potential may have relaxed", "space_group_of_that_start": "P6_3/mmc", "method": "r²SCAN, at 0 K, with the cell and atoms relaxed and without spin–orbit coupling", "check_against_measurements": {"summary": "For plain compounds the change of volume passed its check against diffraction, where differences between two missed by 1.6 percentage points (root mean square, 106 crystals), or 2.1 for those of Fe and Co (19). So did an additive's effect on it in alloys without Fe or Co, missing by 0.8 in 10 series. The heat was compared with calorimetry on 52 crystals, and on 11 additions, whose effects it missed by 3.7 kJ for each mole of atoms, against a bar of 2.5, and the energy above rivals is unchecked.", "properties": {"change of volume": {"bar": "missed, with an error in an additive's effect of 1.01 percentage points in alloys with Fe or Co, the only ones that missed, against a bar of 1 and 1.7 for predicting no change", "least_change_taken_as_resolved": "2.2 percentage points"}, "heat of reaction": {"bar": "missed, with an error in a change of 11 kJ for each mole of atoms, against a bar of 8 and 27 for predicting no change", "least_change_taken_as_resolved": "11.1 kJ/mol of atoms"}}}, "warnings": "The compound is in the lowest of the ordered structures that were tried, which isn't always the one that is known, and it may form only when hot or under pressure. Most measured compounds of Cu, Ni, Fe and Co give out more heat than is calculated, so a positive heat needn't mean that one doesn't form. The rivals are the elements and a list of binary compounds, calculated in the same way, with no solid solutions or ternary compounds. Phonons aren't tested.", "volume_change_on_forming_from_the_solid_elements_percent": -2.59, "heat_of_formation_kJ_per_mole_of_atoms": -3.77, "energy_above_its_rivals_kJ_per_mole_of_atoms": 15.87, "rivals_lowest_mixture_by_shares_of_the_atoms": {"Sn": 0.25, "CoAl": 0.1, "Cu9Al4": 0.65}, "largest_move_of_an_atom_on_relaxing_angstrom": 0.51, "largest_strain_of_the_cells_shape_percent": 13.3, "passes_the_test_of_stability": false, "test_of_stability": "On relaxing, no atom moves by over 0.6 Å and the cell's shape strains by at most 12%. The crystal also lies at most 5 kJ for each mole of atoms above its rivals, or, if the compound without additives already lies above its own rivals, at most 5 kJ more than that.", "volume_cubic_angstrom_per_atom": 16.119, "density_g_per_cm3": 7.001, "structure_before_relaxing": {"cell_angstrom": [[6.2003, 0.0, 0.0], [-0.0, 6.8241, 0.0], [-0.0587, -3.4121, 7.6055]], "symbols": ["Co", "Cu", "Al", "Sn", "Cu", "Cu", "Al", "Sn", "Cu", "Cu", "Sn", "Al", "Cu", "Cu", "Sn", "Al", "Cu", "Cu", "Al", "Sn"], "fractional_positions": [[0.2, 0.4, 0.8], [0.5, 0.5, 0.0], [0.55, 0.51667, 0.7], [0.85, 0.28333, 0.9], [0.4, 0.8, 0.6], [0.7, 0.9, 0.8], [0.75, 0.91667, 0.5], [0.05, 0.68333, 0.7], [0.0, 0.0, 0.0], [0.3, 0.1, 0.2], [0.35, 0.11667, 0.9], [0.65, 0.88333, 0.1], [0.6, 0.2, 0.4], [0.9, 0.3, 0.6], [0.95, 0.31667, 0.3], [0.25, 0.08333, 0.5], [0.8, 0.6, 0.2], [0.1, 0.7, 0.4], [0.15, 0.71667, 0.1], [0.45, 0.48333, 0.3]]}, "structure_after_relaxing": {"cell_angstrom": [[6.4414, -0.4295, -0.0259], [-0.4532, 6.3229, 0.5321], [0.1347, -2.5416, 7.7397]], "symbols": ["Co", "Cu", "Al", "Sn", "Cu", "Cu", "Al", "Sn", "Cu", "Cu", "Sn", "Al", "Cu", "Cu", "Sn", "Al", "Cu", "Cu", "Al", "Sn"], "fractional_positions": [[0.20915, 0.40861, 0.79411], [0.52982, 0.5322, -0.02124], [0.54376, 0.48032, 0.66403], [0.85302, 0.29968, 0.92175], [0.4173, 0.82197, 0.5886], [0.68202, 0.86859, 0.81188], [0.78201, 0.88246, 0.48381], [0.03558, 0.69986, 0.70543], [-0.02604, -0.04321, 0.02185], [0.27731, 0.06491, 0.2213], [0.35518, 0.10743, 0.89329], [0.61007, 0.91971, 0.13326], [0.57811, 0.1666, 0.4167], [0.88129, 0.2854, 0.6036], [0.95815, 0.30425, 0.29092], [0.21685, 0.13217, 0.54336], [0.82621, 0.64421, 0.1854], [0.12548, 0.74707, 0.37749], [0.19445, 0.6723, 0.05653], [0.45029, 0.50548, 0.30793]]}, "additives_sites": "One ordered arrangement, the lowest that the learned potential PET-MAD found on relaxing candidates. It also gave the starting volume.", "run_times": ["search of arrangements with the learned potential PET-MAD (20 atoms): 90 s on 16 vCPUs (Intel Xeon).", "r²SCAN relaxation of the cell, 2 runs (20 atoms): 2,725 to 4,895 s each on 16 vCPUs (AMD EPYC, Intel Xeon).", "r²SCAN relaxation of the cell (20 atoms): 4,860 s on 60 vCPUs (AMD EPYC).", "r²SCAN bands in the DFT code (20 atoms): 205 s on 16 vCPUs (Intel Xeon)."]}